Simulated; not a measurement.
{"formula": "SnVF4", "space_group": "Cmmm", "property": "magnetic ground state among collinear orders", "method": {"name": "r²SCAN+U (U = 1 eV on V)", "program": "dft", "known_error": "On oxides and halides with a U in our tests, it told rightly whether a magnet has a net moment or is an antiferromagnet in 158 of 184, missed measured ordered moments by 0.3 μB on average, and gave an order to 10 of 11 that really have none. Its competing phases and elements may have used any of our builds. Put on one zero, their energies agreed within 0.13 meV per atom in nine of ten, but about one magnetic run in fifty ended in another state."}, "notes": ["The moments are spins alone, and a site's is that within a sphere whose radius is about 0.4 of its atom's shortest bond.", "The values with spin–orbit coupling rest on a further run, with no atom moved and the spins started along c. All the others leave it out.", "In our tests on five chlorides and bromides, the gap in r²SCAN with a U was up to 1.5 eV too narrow. We have tested no fluoride, whose gap may be several eV too narrow."], "caution": "Some of these results are doubtful; see the notes after them.", "values": {"magnetic_order": "ferromagnetic", "kind_of_order_is_decided_in_this_method": false, "net_moment_μB_per_formula_unit": 3.0, "magnetisation_T": 0.37, "site_moments_μB": {"V": 2.26}, "with_spin_orbit": {"sizes_of_spin_moments_μB": {"V": 2.26}, "net_spin_moment_μB_per_formula_unit": 3.0}, "without_it_on_the_same_k_points": {"sizes_of_spin_moments_μB": {"V": 2.26}, "net_spin_moment_μB_per_formula_unit": 3.0}, "list_of_orders": [{"order": "parallel spins", "energy_meV_per_magnetic_atom": 0}, {"order": "spins opposed in none of the V–V pairs at 3.43 Å and half at 5.22 Å", "energy_meV_per_magnetic_atom": 0.4}, {"order": "spins opposed in none of the V–V pairs at 3.43 Å and all at 5.22 Å", "energy_meV_per_magnetic_atom": 0.7}, {"order": "spins opposed in half of the V–V pairs at 3.43 Å and none at 5.22 Å", "energy_meV_per_magnetic_atom": 2.4}, {"order": "spins opposed in all of the V–V pairs at 3.43 Å and none at 5.22 Å", "energy_meV_per_magnetic_atom": 4.9}]}, "structure": {"cell": {"a": 7.308, "b": 7.466, "c": 3.43}, "sites": [["Sn", "2a", 0, 0, 0], ["V", "2c", 0.5, 0, 0.5], ["F", "4g", 0.326, 0, 0], ["F", "4j", 0, 0.2231, 0.5]], "relaxed_in": "r²SCAN+U (U = 1 eV on V)", "starting_structure": "a calculated one from the Alexandria database"}, "ground_state": {"method": "r²SCAN+U", "program": "dft", "energy_above_hull_meV_per_atom": 158}, "notes_on_the_results": {"notes": ["By their coarse meshes of k-points, the list's energies can be several meV off.", "The magnetic order is undecided, since the lowest states are too close to rank with confidence. One of them has opposed spins and no net moment, and the values are for another.", "This is the lowest state found from nine collinear starts. The list's distances and energies, per V, are from rougher runs with fewer k-points, on the structure relaxed from parallel spins. With the full k-points, and relaxed only where that promised a gain, the best other state lies 0.4 meV per V higher. The gap depends on the order: in r²SCAN+U and on the same k-points, another state, with opposed spins and no net moment, has a gap that is 0.08 eV wider. The list leaves out further states, from +2.9 up."]}}